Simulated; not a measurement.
{"formula": "NaBeMnSe3", "space_group": "Cmcm", "property": "altermagnetism and spin splitting", "method": {"name": "r²SCAN", "program": "dft", "known_error": "Its classing of a given order agreed with a second analysis for all 137 antiferromagnets in our tests, so it is as sure as the calculated order and structure."}, "notes": ["In the calculated order, spins are opposed in all of the Mn–Mn pairs at 3.65 Å and in none at 5.13 Å. The real crystal's pattern can be another.", "The remaining notes are on the crystal's structure and ground state.", "Without a U, r²SCAN can turn an insulating sulfide or selenide with moments into a metal, as r²SCAN did GaV₄S₈ in our tests, though most such metals had no gap in HSE06 either.", "r²SCAN can give a metal moments that are too large, or that the real one lacks, and can choose the wrong order."], "structure": {"cell": {"a": 3.651, "b": 13.359, "c": 10.258}, "sites": [["Na", "4c", 0, 0.251, 0.25], ["Be", "4c", 0, 0.5268, 0.25], ["Mn", "4a", 0, 0, 0], ["Se", "4c", 0, 0.9275, 0.25], ["Se", "8f", 0, 0.3789, 0.57]], "relaxed_in": "r²SCAN", "starting_structure": "a calculated one from the Open Quantum Materials Database"}, "values": {"is_altermagnet": false, "largest_spin_moment_within_a_sphere_μB": 3.88, "best_other_order_less_best_altermagnet_meV_per_magnetic_atom": -92}, "ground_state": {"method": "r²SCAN", "program": "dft", "energy_above_hull_meV_per_atom": 33, "magnetic_order": "antiferromagnetic"}, "notes_on_the_results": {"notes": ["It isn't an altermagnet, since a translation takes one spin's atoms to the other's, which makes the two spins' bands the same at every k-point. Of the orders that were searched, the best altermagnet lies 92 meV per Mn higher. That compares the best order of each sort on the structure and k-points of the search's rougher runs, and so leaves out what each gains by relaxing."]}}